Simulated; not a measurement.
{"formula": "Ag2Au6In", "space_group": "C2/m", "property": "orbital make-up of the electronic states", "method": {"name": "r²SCAN, with Löwdin's projections of the states", "program": "our DFT code", "known_error": "In our tests on 61 crystals, our DFT code and VASP agreed within 0.05 eV on a centre and 1 point on a share nine times in ten, but another choice of orbitals often changes a share by 10 to 60% of itself, and typically moves a centre by 0.1 eV, or by 0.3 for an early metal's d and 0.7 for a metal's p."}, "notes": ["Our DFT code projects the states on free atoms' orbitals, made orthogonal by Löwdin's method, and our own script averages over energy, so counts and shares are approximate.", "A shell's centre is the mean energy of the middle 80% of its filled states, over all its element's atoms, and its marks are the means around their 10% and 90% points. Its count includes its share of the bonds, so a formally empty shell has one too.", "Energies are from the Fermi level, and states are counted down to −12 eV, or −17 for In 5s and In 5p. A shell may have gaps between its marks, so its centre is a mean and needn't be a level. Weight in a distant band can pull a mark far out, and the centre too.", "Densities of states are of both spins, and are converged to about 5%, except beside narrow peaks and in dips. Those at the Fermi level are averaged over about 0.1 eV, so beside a steep edge they take in its tail.", "These states are calculated without spin–orbit coupling, which would split Au 5d and In 5p."], "caution": "Some of these results are doubtful; see the notes after them.", "values": {"filled_shells": {"Ag 4d": {"electrons_per_atom": 9.8, "centre_eV": -4.79, "lower_mark_eV": -6.3, "upper_mark_eV": -3.1}, "Au 5d": {"electrons_per_atom": 9.8, "centre_eV": -4.47, "lower_mark_eV": -6.3, "upper_mark_eV": -2.7}, "In 5s": {"electrons_per_atom": 1.4, "centre_eV": -6.24, "lower_mark_eV": -9.0, "upper_mark_eV": -1.0}, "In 5p": {"electrons_per_atom": 2.5, "centre_eV": -4.06, "lower_mark_eV": -7.3, "upper_mark_eV": -0.6}}, "states_at_the_fermi_level_per_eV_per_atom": 0.27, "mean_states_per_eV_per_atom_in_ranges_from_the_fermi_level": {"−1.5 to 0 eV": 0.29, "−0.3 to 0 eV": 0.26, "0 to 0.3 eV": 0.27, "0 to 1.5 eV": 0.27}, "shares_at_the_fermi_level_percent": {"Au 5d": 20, "In 5p": 18, "In 5s": 5, "Ag 4d": 4, "the rest": 52}, "states_at_the_fermi_level_per_eV_per_atom_of_its_element": {"Ag 4d": 0.052, "Au 5d": 0.079, "In 5s": 0.13, "In 5p": 0.44}}, "structure": {"cell": {"a": 9.14, "b": 4.199, "c": 8.751, "beta": 106.9}, "sites": [["Ag", "4i", 0.3255, 0, 0.7699], ["Au", "4i", 0.0042, 0, 0.3324], ["Au", "4i", 0.3368, 0, 0.1102], ["Au", "4i", 0.3363, 0, 0.4453], ["In", "2a", 0, 0, 0]], "relaxed_in": "r²SCAN", "starting_structure": "a calculated one from the Alexandria database"}, "ground_state": {"method": "r²SCAN", "program": "our DFT code", "energy_above_hull_meV_per_atom": 19, "magnetic_order": "none"}, "notes_on_the_results": {"notes": ["Within 1.5 eV of the Fermi level the density of states, per eV and atom and averaged over about 0.1 eV, is highest (0.33) at the lower end of that range. Within 1.5 eV of the Fermi level it is lowest (0.23) at the upper end of that range.", "The rest of the states lies in shells that aren't named, such as most elements' outer s, or in no orbital, as between the atoms. At the Fermi level it is so large that the named shells are a poor description. Most metals' empty p shells aren't projected on, so their neighbours' counts and shares take in part of that weight."]}, "run_times": {"this_property": ["Our DFT code, r²SCAN single point with density of states (9 atoms, 405 k-points, 2,312-point k-mesh for the density of states): 40 s on 16 vCPUs (AMD EPYC)."]}}